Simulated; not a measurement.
{"material": "amorphous B₃₉N₂₇H₂₃Si₁₁ at 2.801 g/cm³", "family": "covalent amorphous films", "design": {"base": "B", "second": "H", "second_percent": 23, "third": "Si", "third_percent": 11, "fourth": "N", "fourth_percent": 27, "packing": 105}, "nominal_atomic_percent": {"B": 39.0, "H": 23.0, "N": 27.0, "Si": 11.0}, "method": "One cell of this glass, which learned potentials quenched from the melt and DFT then relaxed. One cell's values scatter about the glass's. Springs hindered gas molecules from forming while it was hot, and where there is Si they also hinder any O from bonding to C or H. The density is an input. So fast a quench leaves far more dangling bonds than a real film has, and the composition may really crystallise or unmix. VASP then calculated the cells in r²SCAN+rVV10 at one k-point, without spin. A learned potential proposes how the ions follow a strain or a field, and directions in which it slides are pinned. That can leave one cell's modulus a fifth too high. The moduli are Voigt's averages, an upper bound. Neighbours are counted within 0.4 Å of the sum of their covalent radii but not across four-membered rings, and their means are over the atoms other than hydrogen. The mean bond length averages each kind of bond's median, and leaves out bonds to hydrogen. The formation energy is from the elements' crystals and molecules, with no correction. The electrons' responses are plain r²SCAN's. The spectrum is of independent electrons on a finer mesh, with the empty bands raised by HSE06's shift. The index is at 633 nm, from ε∞ in a finite field, with that spectrum's dispersion.", "check_against_measurements": {"summary": "Against measurements on deposited films, at their measured densities, this method's mean error, and its root-mean-square error in a change, were: Young's modulus 15% high and 31% (9 cases, and 4 with no value); index 31% high and 76% (10 cases, and 7 with no value); dielectric constant κ 4% low and 23% (13 cases, and 1 with no value). Over amorphous materials of all sorts, they were 1% high and 2% for 50 bond lengths, and 1% high and 13% for 53 coordination numbers. The index did no better than predicting no change. No formation energy or thermal conductivity was compared.", "properties": {"Young's modulus": {"bar": "missed, with an error in a change of 31%, against a bar of 22% and 143% for predicting no change", "least_change_taken_as_resolved": "37%"}, "dielectric constant κ": {"bar": "missed, with an error in a change of 23%, against a bar of 15% and 40% for predicting no change", "least_change_taken_as_resolved": "27%"}, "mean bond length": {"bar": "missed, with an error in a change of 2.7% among films, against a bar of 2% and 22% for predicting no change", "least_change_taken_as_resolved": "4%"}, "mean coordination number": {"bar": "missed, with an error in a change of 13% (15% among films), against a bar of 10% and 69% for predicting no change", "least_change_taken_as_resolved": "17%"}}, "failed": {"refractive index": "an error in a change of 76%, against a bar of 3.5% and 18% for predicting no change"}}, "atoms_in_the_cell": {"B": 47, "H": 28, "N": 33, "Si": 13}, "density_g_per_cm3": 2.801, "youngs_modulus_gpa": 372.918, "mean_coordination": 4.161, "mean_bond_length_angstrom": 1.683, "formation_energy_ev_per_atom": -0.401, "pressure_gpa": 14.009, "bulk_modulus_gpa": 236.017, "shear_modulus_gpa": 150.776, "failures": [], "structure_from_the_learned_potential": {"cubic_cell_side_angstrom": 9.316, "positions_angstrom": {"B": [[6.179, 7.706, 4.432], [3.414, 5.42, 0.369], [3.453, 2.086, 3.789], [8.394, 7.8, 3.459], [0.606, 2.467, 3.926], [7.367, 5.623, 3.805], [9.037, 5.704, 7.902], [2.277, 0.396, 6.93], [2.804, 4.745, 4.719], [4.045, 3.415, 2.502], [8.71, 2.391, 1.161], [5.763, 5.815, 0.659], [1.301, 3.732, 4.864], [7.491, 8.285, 8.404], [6.238, 1.982, 2.035], [2.964, 5.147, 6.383], [1.872, 1.66, 3.04], [0.728, 2.762, 2.211], [6.013, 6.958, 6.802], [3.929, 4.938, 3.358], [7.32, 4.72, 6.325], [0.343, 3.976, 3.355], [6.318, 0.108, 6.322], [8.9, 9.3, 1.044], [4.034, 3.56, 4.229], [1.286, 5.208, 3.996], [8.094, 8.634, 5.949], [8.027, 2.089, 5.838], [4.851, 1.163, 3.708], [5.078, 4.887, 7.462], [7.279, 0.713, 3.951], [9.063, 6.505, 5.497], [2.446, 2.824, 1.758], [0.678, 7.711, 7.435], [2.031, 2.134, 4.724], [7.55, 3.902, 9.02], [2.981, 7.378, 2.764], [3.025, 4.619, 1.849], [0.026, 3.403, 7.602], [6.831, 1.307, 9.129], [6.373, 3.278, 4.21], [6.236, 4.459, 1.96], [2.004, 9.158, 0.036], [1.196, 4.911, 9.132], [3.989, 2.126, 7.112], [1.308, 4.847, 2.231], [2.54, 5.798, 3.12]], "H": [[6.328, 6.49, 4.191], [8.571, 6.366, 8.79], [3.237, 2.739, 6.431], [0.956, 5.619, 8.211], [5.113, 2.212, 6.672], [3.683, 6.763, 5.186], [9.285, 8.338, 2.825], [5.139, 3.74, 7.271], [6.264, 2.865, 6.259], [4.823, 5.668, 3.545], [8.531, 4.118, 3.245], [2.426, 4.426, 7.109], [8.717, 4.681, 4.885], [0.76, 6.142, 4.57], [4.196, 5.036, 6.498], [0.77, 1.494, 6.057], [4.953, 0.059, 3.199], [0.772, 3.918, 5.921], [5.049, 3.505, 4.895], [1.04, 7.553, 8.564], [8.917, 2.131, 4.642], [8.553, 3.488, 0.467], [7.628, 2.465, 1.874], [5.355, 5.394, 1.849], [2.469, 5.33, 8.828], [8.576, 0.37, 2.111], [7.01, 7.241, 8.061], [8.313, 0.993, 3.466]], "N": [[8.988, 7.93, 4.932], [4.805, 5.057, 9.001], [1.627, 0.855, 8.285], [8.069, 5.423, 5.171], [6.706, 7.953, 5.91], [7.124, 5.061, 0.718], [8.284, 4.444, 7.664], [7.969, 8.078, 0.614], [3.718, 0.626, 6.981], [6.181, 5.553, 6.777], [3.852, 2.427, 8.583], [6.688, 4.408, 3.346], [6.62, 2.772, 8.753], [7.513, 0.721, 5.512], [1.908, 8.225, 6.605], [3.354, 8.657, 9.295], [6.225, 1.848, 3.544], [5.358, 3.206, 1.648], [1.616, 1.036, 5.689], [4.711, 7.469, 7.322], [8.904, 2.179, 6.978], [6.378, 0.152, 8.07], [8.118, 6.46, 2.864], [7.01, 3.252, 5.648], [6.182, 0.818, 1.148], [1.101, 3.517, 8.538], [0.638, 5.427, 1.071], [8.442, 1.233, 0.175], [8.707, 8.72, 7.423], [5.516, 7.279, 0.94], [6.985, 8.568, 3.395], [0.151, 6.501, 6.817], [1.053, 8.994, 1.06]], "Si": [[1.739, 8.855, 2.663], [4.571, 0.361, 5.477], [8.451, 6.236, 1.191], [6.549, 8.488, 1.606], [9.23, 0.931, 8.036], [4.154, 7.845, 4.238], [3.53, 1.034, 2.03], [2.268, 2.434, 9.141], [3.736, 7.276, 1.022], [4.624, 8.949, 8.153], [1.321, 8.714, 4.928], [5.091, 3.322, 9.206], [3.191, 6.99, 6.691]]}}, "structure_relaxed_by_dft": {"cubic_cell_side_angstrom": 9.316, "positions_angstrom": {"B": [[6.188, 7.719, 4.415], [3.395, 5.453, 0.342], [3.569, 1.896, 4.313], [8.403, 7.818, 3.458], [0.62, 2.437, 3.984], [7.387, 5.634, 3.777], [9.016, 5.706, 7.89], [2.239, 0.363, 6.97], [2.837, 4.667, 4.728], [4.096, 3.456, 2.372], [8.713, 2.408, 1.14], [5.778, 5.837, 0.624], [1.332, 3.708, 4.925], [7.489, 8.299, 8.38], [6.207, 1.985, 1.994], [2.985, 5.102, 6.384], [1.775, 1.6, 3.103], [0.718, 2.719, 2.234], [5.999, 6.978, 6.762], [3.925, 4.878, 3.342], [7.313, 4.732, 6.298], [0.338, 3.935, 3.387], [6.264, 0.143, 6.284], [8.889, 9.298, 1.024], [4.088, 3.443, 4.129], [1.318, 5.164, 4.002], [8.086, 8.657, 5.937], [7.955, 2.103, 5.914], [4.878, 1.202, 3.601], [5.079, 4.899, 7.453], [7.286, 0.739, 3.931], [9.031, 6.509, 5.503], [2.459, 2.82, 1.764], [0.668, 7.713, 7.424], [2.025, 2.041, 4.84], [7.568, 3.905, 8.992], [2.979, 7.425, 2.797], [3.041, 4.633, 1.797], [0.07, 3.438, 7.544], [6.844, 1.317, 9.113], [6.353, 3.317, 4.171], [6.278, 4.481, 1.913], [2.022, 9.182, 0.074], [1.231, 4.922, 9.151], [3.89, 2.13, 7.146], [1.301, 4.792, 2.239], [2.553, 5.786, 3.129]], "H": [[6.319, 6.493, 4.195], [8.57, 6.365, 8.789], [3.037, 2.718, 6.571], [0.969, 5.66, 8.237], [4.96, 2.289, 6.583], [3.792, 6.718, 5.162], [9.298, 8.351, 2.843], [5.242, 3.738, 7.309], [6.216, 2.918, 6.219], [4.873, 5.543, 3.53], [8.525, 4.099, 3.292], [2.378, 4.455, 7.131], [8.713, 4.68, 4.845], [0.788, 6.095, 4.597], [4.164, 4.721, 6.532], [0.624, 1.401, 6.089], [5.024, 0.02, 3.431], [0.731, 3.972, 5.958], [5.154, 3.609, 4.76], [1.02, 7.562, 8.557], [8.974, 2.07, 4.628], [8.597, 3.502, 0.426], [7.675, 2.504, 1.85], [5.353, 5.391, 1.816], [2.466, 5.549, 8.803], [8.524, 0.35, 2.075], [7.047, 7.235, 8.028], [8.335, 1.007, 3.479]], "N": [[8.979, 7.925, 4.926], [4.801, 5.087, 8.984], [1.629, 0.861, 8.32], [8.07, 5.429, 5.152], [6.686, 7.988, 5.885], [7.141, 5.077, 0.689], [8.288, 4.455, 7.648], [7.964, 8.08, 0.574], [3.678, 0.621, 7.02], [6.163, 5.568, 6.731], [3.873, 2.423, 8.613], [6.723, 4.435, 3.301], [6.654, 2.771, 8.715], [7.495, 0.75, 5.506], [1.929, 8.161, 6.611], [3.365, 8.664, 0.008], [6.259, 1.869, 3.5], [5.418, 3.247, 1.581], [1.479, 0.937, 5.765], [4.722, 7.483, 7.319], [8.894, 2.199, 6.983], [6.375, 0.158, 8.03], [8.144, 6.481, 2.852], [7.007, 3.268, 5.636], [6.203, 0.833, 1.113], [1.14, 3.548, 8.5], [0.633, 5.411, 1.072], [8.445, 1.239, 0.169], [8.713, 8.734, 7.398], [5.517, 7.301, 0.928], [7.005, 8.581, 3.392], [0.127, 6.506, 6.817], [1.039, 8.983, 1.056]], "Si": [[1.7, 8.878, 2.662], [4.441, 0.441, 5.467], [8.454, 6.247, 1.175], [6.564, 8.511, 1.588], [9.238, 0.947, 8.042], [4.185, 7.863, 4.246], [3.52, 1.16, 2.193], [2.279, 2.448, 9.153], [3.739, 7.294, 1.045], [4.611, 8.951, 8.166], [1.317, 8.693, 4.934], [5.123, 3.347, 9.153], [3.247, 6.955, 6.628]]}}, "run_times": ["melt and quenches on learned NEPs in LAMMPS, and an anneal on PET-MAD-S 1.6, 6 runs (117 to 121 atoms): 8,454 to 11,033 s each on 4 vCPUs (AMD EPYC).", "r²SCAN+rVV10 relaxation in VASP, 6 runs (117 to 121 atoms): 409 to 800 s each on 16 vCPUs (AMD EPYC).", "r²SCAN response to a field in VASP, 4 runs (117 to 121 atoms): 356 to 516 s each on 16 vCPUs (AMD EPYC, Intel Xeon).", "r²SCAN+rVV10 force constants in VASP, 4 runs (117 to 121 atoms): 574 to 893 s each on 16 vCPUs (AMD EPYC, Intel Xeon).", "r²SCAN+rVV10 elastic constants in VASP, 6 runs (117 to 121 atoms): 641 to 1,327 s each on 16 vCPUs (AMD EPYC, Intel Xeon).", "HSE06 levels in VASP, 4 runs (117 to 121 atoms): 57 to 76 s each on 16 vCPUs (AMD EPYC, Intel Xeon).", "r²SCAN optical spectrum in VASP, 4 runs (117 to 121 atoms): 239 to 304 s each on 16 vCPUs (AMD EPYC)."]}